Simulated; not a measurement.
{"title": "Dissociative adsorption, on bare Ru(0001): SiCl₄ dissociates at its bond to Cl", "sort": "dissociative adsorption", "process": "Steps of this sort occur in chemical vapour and atomic layer deposition. These molecules and this surface are one of many combinations that were calculated for comparison, and need not be a working process.", "equation": "SiCl₄ → SiCl₃* + Cl*", "notation": "A star marks what is bound to the surface.", "surface": "bare Ru(0001)", "molecules": ["SiCl₄, silicon tetrachloride"], "series": [{"series": "on several surfaces: SiCl₄ dissociates at its bond to Cl", "what_changes": "the surface", "here": "bare Ru(0001)"}, {"series": "on bare Ru(0001): MCl₄ dissociates at its bond to Cl", "what_changes": "the central atom M", "here": "Si"}, {"series": "on bare Ru(0001): SiL₄ dissociates at its bond to L", "what_changes": "the ligand L", "here": "Cl"}, {"series": "on bare Ru(0001): a precursor of Si dissociates at its bond to Cl", "what_changes": "the rest of the precursor", "here": "SiCl₄"}], "method": {"slab": "The slab was cut from the bulk crystal, with 4 atomic layers. The lowest 2 are held at the bulk's places. The cell has r²SCAN+rVV10's own lattice constants. For this record DFT relaxed all but the 32 held atoms of the slab's 64 (Ru₆₄), in a periodic cell of 10.79 by 10.79 Å at 120° (1.01 nm²) that is 25 Å high.", "dft": "Plane-wave PAW DFT in our DFT code, with a cutoff of 510 eV (around which the plane waves fade out), a 3×3 mesh of k-points shifted from Γ by 0.5 and 0.5 of a step, Gaussian smearing of 0.2 eV and a dipole correction. Each gas is one molecule in a box, at the same cutoff. Structures were converged on r²SCAN+rVV10's own forces, to 0.03 eV/Å unless a doubt says otherwise, by our optimiser, in which a learned potential only chooses the next point. Each energy is then a single point with a search for lower electronic states, magnetic ones included. The values in rev-vdW-DF2 and RPBE are such single points on r²SCAN+rVV10's structures, and not those methods' own minima or saddles. RPBE has no dispersion term, so can put a state that dispersion binds, as it does a large adsorbed molecule, far too high. The values on a finer k-mesh are single points on the same structures. VASP 6.6.1 repeated r²SCAN+rVV10's single points, with its own PAW datasets and a cutoff of 600 eV.", "search": "Paths were searched with the potential PET-MAD (PET-MAD-S 1.6, learned from r²SCAN without spin), with D3(BJ) added. From 8 choices of reacting atoms it relaxed 224 poses with the bonds half made, tried to climb from 39 of them to saddles, and drove the bonds from 20 other starts, and found 16 paths, repeats included. The choices were of these sorts: over one Ru atom; with the molecule's Si brought to a Ru atom bonded to nine Ru, and its Cl to a Ru atom bonded to nine Ru; with only the ligand brought to a Ru atom bonded to nine Ru. A second learned potential made 161 further searches for saddles and relaxed 200 poses of the adsorbed gas. 10 of the lowest paths were then tried in DFT. The record gives one that runs downhill from the gas if there is one, and otherwise the lowest, preferring those without side reactions. Each saddle has a negative curvature in DFT, and was followed down on both sides. A lower path, or another reaction altogether, may exist. Any barrier between the gas and the path's start wasn't searched for in DFT.", "zero_point_terms": "They are harmonic, from the vibrations of 6 atoms at and around the reacting bonds, with all the others held. Each is for r²SCAN+rVV10's own states, and needn't suit a method whose value is between others.", "warnings": "The optimiser's points go through the program's interface for dynamics, which can warn of a trajectory's energy whenever the search jumps to an unrelated structure. A real change of electronic state at a given structure shows against its single point, and is then listed as a doubt."}, "known_errors": ["This sort of step missed our check against measurements. Against 10 barriers from the gas to the dissociation of H₂, CH₄ and NH₃ on elemental metals, derived from experiments, r²SCAN+rVV10 was off by 0.34 eV on average (55% of their mean size), and too low in 9. Of 24 differences over 0.3 eV between those cases, r²SCAN+rVV10 had the right sign in 24, and was off by 0.26 eV (35%) on average. Most of the references are for a rigid face, where ours relaxes. That of H₂ on Ru is on the way in from the gas, where ours is a later saddle. No precursor was checked.", "In 97 random steps of this kind, searched with one potential, a second search with twice the tries found a path more than 0.1 eV lower, or one with no barrier, in 16, where barriers averaged 0.9 eV. Three slower ones hadn't ended, and neither search can find a mechanism that wasn't among its routes.", "On our structures, mostly of non-metals, VASP's single points repeated 133 of r²SCAN+rVV10's barriers to 0.008 eV on average (1% of their mean size), and 159 reaction energies to 0.012 eV (1%). A finer k-mesh moved such values by under 0.01 eV on average (under 1%), and by 0.17 eV at most.", "Energies are electronic ones, extrapolated to no smearing, with no zero-point, thermal or entropy terms and no spin–orbit coupling. They hold for this slab and coverage, and the slab's size wasn't varied for this case."], "doubts": ["Some of these results are doubtful; see the notes after them."], "reacting_bonds": {"site_and_mechanism": "with only the ligand brought to a Ru atom bonded to nine Ru", "bonds_to_break": ["Si65–Cl66"], "pairs_that_the_search_drew_together": ["Cl66–Ru55"]}, "outcome": "One saddle was found on the path.", "values": [{"quantity": "barrier", "definition": "The energy of the saddle less that of the path's start.", "eV": {"r²SCAN+rVV10": 0.24, "rev-vdW-DF2": 0.22, "RPBE": 0.35, "r²SCAN+rVV10 on a finer k-mesh": 0.24, "r²SCAN+rVV10 in VASP": 0.25}, "agreement": "The slab's 2 methods with dispersion span 0.02 eV, or 8% of r²SCAN+rVV10's value.", "zero_point_term_to_add_eV": {"r²SCAN+rVV10": -0.02}}, {"quantity": "saddle's energy from the gas", "definition": "The energy of the saddle less that of the reactants apart. It's negative where the saddle lies below the gas's level.", "eV": {"r²SCAN+rVV10": -0.57, "rev-vdW-DF2": -0.33, "RPBE": 1.15, "r²SCAN+rVV10 on a finer k-mesh": -0.57, "r²SCAN+rVV10 in VASP": -0.57}, "agreement": "The slab's 2 methods with dispersion agree on the sign, and span 0.24 eV, or 42% of r²SCAN+rVV10's value. RPBE, without dispersion, has the opposite sign to r²SCAN+rVV10.", "zero_point_term_to_add_eV": {"r²SCAN+rVV10": -0.01}}, {"quantity": "reverse barrier, with further reactions", "definition": "The energy of the saddle less that of the path's end. It isn't that of the equation as written, since other bonds have changed too (in the path's end, Ru55–Si65, Ru57–Cl69, Ru60–Si65, Ru60–Cl69 and Ru61–Cl69 formed, and Si65–Cl69 parted).", "eV": {"r²SCAN+rVV10": 2.89, "rev-vdW-DF2": 2.73, "RPBE": 2.37, "r²SCAN+rVV10 on a finer k-mesh": 2.9, "r²SCAN+rVV10 in VASP": 2.87}, "agreement": "The slab's 2 methods with dispersion span 0.16 eV, or 6% of r²SCAN+rVV10's value.", "zero_point_term_to_add_eV": {"r²SCAN+rVV10": -0.01}}, {"quantity": "largest rise", "definition": "Each method's own largest rise from one state to a later one, between the reactants and the products, among the states that it calculated. In r²SCAN+rVV10 it's from the path's start to the saddle.", "eV": {"r²SCAN+rVV10": 0.24, "rev-vdW-DF2": 0.22, "RPBE": 1.15, "r²SCAN+rVV10 on a finer k-mesh": 0.24, "r²SCAN+rVV10 in VASP": 0.25}, "agreement": "The slab's 2 methods with dispersion span 0.02 eV, or 8% of r²SCAN+rVV10's value.", "zero_point_term_to_add_eV": {"r²SCAN+rVV10": -0.02}}, {"quantity": "adsorption energy", "definition": "The energy of the path's start less that of the reactants apart. It's negative where the gas binds, before it reacts. Only places near the reacting sites were searched.", "eV": {"r²SCAN+rVV10": -0.81, "rev-vdW-DF2": -0.55, "RPBE": 0.81, "r²SCAN+rVV10 on a finer k-mesh": -0.81, "r²SCAN+rVV10 in VASP": -0.82}, "agreement": "The slab's 2 methods with dispersion agree on the sign, and span 0.26 eV, or 32% of r²SCAN+rVV10's value. RPBE, without dispersion, has the opposite sign to r²SCAN+rVV10.", "zero_point_term_to_add_eV": {"r²SCAN+rVV10": 0.01}}, {"quantity": "reaction energy, with further reactions", "definition": "The energy of the path's end less that of the reactants apart. It's negative where the step releases energy. The product is the minimum in which this path ends, and may not be the lowest. It isn't that of the equation as written, since other bonds have changed too (in the path's end, Ru55–Si65, Ru57–Cl69, Ru60–Si65, Ru60–Cl69 and Ru61–Cl69 formed, and Si65–Cl69 parted).", "eV": {"r²SCAN+rVV10": -3.46, "rev-vdW-DF2": -3.06, "RPBE": -1.22, "r²SCAN+rVV10 on a finer k-mesh": -3.46, "r²SCAN+rVV10 in VASP": -3.44}, "agreement": "The slab's 2 methods with dispersion agree on the sign, and span 0.40 eV, or 12% of r²SCAN+rVV10's value. RPBE, without dispersion, has the same sign as r²SCAN+rVV10.", "zero_point_term_to_add_eV": {"r²SCAN+rVV10": 0.0}}, {"quantity": "reaction energy to the lowest product found", "definition": "The same equation's energy, to the lowest product of a separate search over sites and conformers, which a learned potential proposed and DFT relaxed. No path to that product was calculated. This case's series take this value. Its route or site, before it relaxed: with only the ligand brought to a Ru atom bonded to nine Ru. In it Si65 is bonded to Cl66, Cl68, Cl69 and Ru58; Cl67 is bonded to Ru56, Ru55 and Ru60.", "eV": {"r²SCAN+rVV10": -3.4, "rev-vdW-DF2": -3.01, "RPBE": -1.35, "r²SCAN+rVV10 on a finer k-mesh": -3.39, "r²SCAN+rVV10 in VASP": -3.39}, "agreement": "The slab's 2 methods with dispersion agree on the sign, and span 0.39 eV, or 11% of r²SCAN+rVV10's value. RPBE, without dispersion, has the same sign as r²SCAN+rVV10."}], "rate_constants": {"about": "log₁₀ of rates in s⁻¹ over one saddle at one site, by harmonic transition-state theory. Each takes its method's energies, and r²SCAN+rVV10's quantum vibrations of the atoms that the zero-point terms cover, with those under 50 cm⁻¹ raised to that. The spread is that of the methods with dispersion. It isn't the whole error, since tunnelling, other paths, anharmonic motion and the other atoms' entropy are left out. None is given where a barrier is too low for the theory, or from a molecule that the method binds by under 3kT. They haven't been checked against measurements, and aren't rates of growth or etching.", "tables": [{"of": "From the gas over the saddle. It's for a free site and an ideal gas at 1 Torr, and holds while adsorbed molecules mostly desorb again. None is given where they would mostly fill the site.", "rates": [{"celsius": 200, "log10_per_second": {"r²SCAN+rVV10": null, "rev-vdW-DF2": 4.5, "RPBE": -11.3}}, {"celsius": 300, "log10_per_second": {"r²SCAN+rVV10": null, "rev-vdW-DF2": 4.1, "RPBE": -9.0}}, {"celsius": 400, "log10_per_second": {"r²SCAN+rVV10": null, "rev-vdW-DF2": 3.8, "RPBE": -7.3}}]}, {"of": "From the path's start over the saddle. The molecule can desorb instead, so this doesn't rank gases by how readily they react.", "rates": [{"celsius": 100, "log10_per_second": {"r²SCAN+rVV10": 9.5, "rev-vdW-DF2": 9.7, "RPBE": null}, "spread_in_decades": 0.2}, {"celsius": 200, "log10_per_second": {"r²SCAN+rVV10": 10.2, "rev-vdW-DF2": 10.3, "RPBE": null}, "spread_in_decades": 0.1}, {"celsius": 300, "log10_per_second": {"r²SCAN+rVV10": 10.6, "rev-vdW-DF2": 10.8, "RPBE": null}, "spread_in_decades": 0.2}, {"celsius": 400, "log10_per_second": {"r²SCAN+rVV10": 10.9, "rev-vdW-DF2": 11.0, "RPBE": null}, "spread_in_decades": 0.1}]}]}, "states": {"about": "All of these are r²SCAN+rVV10's, unless a key names another method. An atom's number is its place in the cell, and a bonded neighbour is any atom within about 1.3 times the sum of the covalent radii, which at a saddle can be a mere contact. Energies count from the surface before the step, with any arriving gas far away. An imaginary wavenumber is from DFT's curvature along a direction that the optimiser's model gave, so its size is a lower limit. Where a molecule has no bound empty level, its LUMO is a state of its box. A d band's centre is taken from 10 eV below the Fermi level to 5 eV above. The dipole is the whole cell's, and is positive where its positive end is on top.", "in_order": [{"state": "the surface before the step", "is": "a minimum", "bonded_neighbours_Å": {"Ru55": "9 Ru at 2.57 to 2.70"}, "bader_charges_e": {"Ru55": -0.06}, "work_function_eV": 5.15, "d_band_centres_from_the_fermi_level_eV": {"Ru55": -1.65}, "dipole_e_Å": 0.02}, {"state": "the arriving gas", "is": "a molecule of SiCl₄", "lengths_Å": {"Si65–Cl66": 2.02}, "bonded_neighbours_Å": {"Si65": "Cl69 2.02, Cl68 2.02, Cl67 2.02, Cl66 2.02", "Cl66": "Si65 2.02"}, "bader_charges_e": {"Si65": 3.03, "Cl66": -0.76}, "homo_lumo_gap_eV": {"r²SCAN+rVV10": 7.08}}, {"state": "the path's start", "is": "a minimum", "energy_eV": -0.81, "lengths_Å": {"Si65–Cl66": 2.04, "Cl66–Ru55": 2.65}, "bonded_neighbours_Å": {"Ru55": "9 Ru at 2.59 to 2.76, Cl66 2.65", "Si65": "Cl68 2.02, Cl69 2.04, Cl66 2.04, Cl67 2.04", "Cl66": "Si65 2.04, Ru55 2.65"}, "bader_charges_e": {"Ru55": 0.0, "Si65": 2.98, "Cl66": -0.76, "sum over the atoms from the gas": -0.04}, "work_function_eV": 4.04, "dipole_e_Å": 0.62, "other_bonds_since_the_reactants": "Ru56–Cl67 and Ru60–Cl69 formed"}, {"state": "the saddle", "is": "a saddle", "energy_eV": -0.57, "lengths_Å": {"Si65–Cl66": 2.08, "Cl66–Ru55": 2.53}, "imaginary_wavenumber_per_cm": 148, "bonded_neighbours_Å": {"Ru55": "Cl66 2.53, 9 Ru at 2.64 to 2.75", "Si65": "Cl68 2.06, Cl67 2.07, Cl69 2.07, Cl66 2.08", "Cl66": "Si65 2.08, Ru55 2.53"}, "bader_charges_e": {"Ru55": -0.04, "Si65": 2.79, "Cl66": -0.74, "sum over the atoms from the gas": -0.17}, "work_function_eV": 4.58, "dipole_e_Å": 0.32, "other_bonds_since_the_reactants": "Ru56–Cl67 and Ru60–Cl69 formed"}, {"state": "the path's end", "is": "a minimum", "energy_eV": -3.46, "lengths_Å": {"Si65–Cl66": 3.19, "Cl66–Ru55": 2.5}, "bonded_neighbours_Å": {"Ru55": "Si65 2.29, Cl66 2.50, 9 Ru at 2.66 to 2.82", "Si65": "Cl68 2.05, Cl67 2.17, Ru55 2.29, Ru60 2.33", "Cl66": "Ru50 2.40, Ru54 2.43, Ru55 2.50"}, "bader_charges_e": {"Ru55": -0.21, "Si65": 1.8, "Cl66": -0.46, "sum over the atoms from the gas": -0.57}, "work_function_eV": 4.96, "dipole_e_Å": 0.1, "other_bonds_since_the_reactants": "Ru50–Cl66, Ru54–Cl66, Ru55–Si65, Ru56–Cl67, Ru57–Cl69, Ru60–Si65, Ru60–Cl69 and Ru61–Cl69 formed, and Si65–Cl69 parted"}]}, "structures": {"about": "Positions in Å of the reacting groups and the atoms that hold them, with the vacuum along +z. The slab is periodic in its plane, so two bonded atoms may be printed a cell apart. The minima and saddles are r²SCAN+rVV10's.", "the path's start": "Ru50 -0.02 3.10 12.29; Ru54 2.71 3.10 12.29; Ru55 1.34 5.42 12.34; Ru56 -0.03 7.81 12.34; Ru57 1.35 10.16 12.29; Ru60 2.72 7.81 12.34; Ru61 4.05 10.15 12.29; Si65 1.35 7.01 15.68; Cl66 1.35 5.09 14.98; Cl67 -0.31 7.97 14.97; Cl68 1.34 7.01 17.70; Cl69 3.01 7.97 14.99", "the saddle": "Ru50 -0.02 3.09 12.29; Ru54 2.71 3.09 12.29; Ru55 1.34 5.43 12.42; Ru56 -0.04 7.81 12.34; Ru57 1.35 10.17 12.29; Ru60 2.73 7.81 12.34; Ru61 4.05 10.15 12.29; Si65 1.35 6.76 15.17; Cl66 1.34 4.71 14.84; Cl67 -0.38 7.86 14.84; Cl68 1.35 6.74 17.23; Cl69 3.08 7.86 14.84", "the path's end": "Ru50 -0.03 3.10 12.29; Ru54 2.72 3.09 12.31; Ru55 1.33 5.38 12.46; Ru56 -0.06 7.80 12.36; Ru57 1.35 10.18 12.31; Ru60 2.72 7.83 12.45; Ru61 4.05 10.14 12.27; Si65 1.67 6.78 14.25; Cl66 1.30 3.60 14.22; Cl67 -0.11 7.82 14.92; Cl68 2.58 6.33 16.03; Cl69 2.81 9.59 14.25"}, "notes_on_the_results": {"doubts": ["By the path's end, Ru55–Si65, Ru57–Cl69, Ru60–Si65, Ru60–Cl69 and Ru61–Cl69 formed, and Si65–Cl69 parted too. The equation doesn't show that, and the energies include it."]}, "run_times": ["search for the step's paths with the learned potential PET-MAD and D3(BJ) (69 atoms): 2,115 s on 16 vCPUs (AMD EPYC).", "first guesses at the step's saddles with the learned potential PET-MAD and D3(BJ) (69 atoms): 185 s on 16 vCPUs (AMD EPYC).", "searches for saddles and their ends with a learned potential, and not DFT, 3 runs (69 atoms): 29 to 182 s each on one shared H100.", "relaxations with a learned potential, and not DFT, 2 runs (69 atoms): 17 to 22 s each on one shared H100.", "checks of the proposed structures with the learned potential PET-MAD and D3(BJ), 2 runs (69 atoms): 20 to 55 s each on 8 vCPUs (AMD EPYC, Intel Xeon).", "r²SCAN+rVV10 relaxation in our DFT code, with the learned potential PET-MAD choosing the steps, 9 runs (64 to 69 atoms): 104 to 622 s each on 16 vCPUs (AMD EPYC, Intel Xeon).", "r²SCAN+rVV10 single point in our DFT code, with a search for lower electronic states, 12 runs (64 to 69 atoms): 568 to 1,841 s each on 16 vCPUs (AMD EPYC, AMD EPYC 9755, Intel Xeon).", "r²SCAN+rVV10 relaxation of a molecule in our DFT code, with the learned potential PET-MAD choosing the steps (5 atoms): 17 s on 8 vCPUs (AMD EPYC).", "r²SCAN+rVV10 single point of a molecule in our DFT code, with a search for lower electronic states, 2 runs (5 atoms): 17 to 33 s each on 8 vCPUs (AMD EPYC, Intel Xeon).", "r²SCAN+rVV10 search for saddles and their ends in our DFT code, with the learned potential PET-MAD choosing the steps (69 atoms): 6,669 s on 16 vCPUs (Intel Xeon).", "search for the lowest product with the learned potential PET-MAD and D3(BJ) (69 atoms): 300 s on 16 vCPUs (AMD EPYC).", "rev-vdW-DF2 single point in our DFT code, with a search for lower electronic states, 2 runs (64 to 69 atoms): 333 to 540 s each on 16 vCPUs (AMD EPYC, Intel Xeon).", "RPBE single point in our DFT code, with a search for lower electronic states, 2 runs (64 to 69 atoms): 264 to 392 s each on 16 vCPUs (AMD EPYC, Intel Xeon).", "r²SCAN+rVV10 single point in our DFT code, with a search for lower electronic states, 2 runs (64 to 69 atoms): 490 to 917 s each on 32 vCPUs (AMD EPYC, Intel Xeon).", "rev-vdW-DF2 single point of a molecule in our DFT code, with a search for lower electronic states (5 atoms): 14 s on 8 vCPUs (AMD EPYC).", "RPBE single point of a molecule in our DFT code, with a search for lower electronic states (5 atoms): 7 s on 8 vCPUs (AMD EPYC).", "rev-vdW-DF2 single points on 3 structures in our DFT code, with a search for lower electronic states (69 atoms): 1,054 s on 16 vCPUs (Intel Xeon).", "RPBE single points on 3 structures in our DFT code, with a search for lower electronic states (69 atoms): 807 s on 16 vCPUs (AMD EPYC).", "r²SCAN+rVV10 single points on 3 structures in our DFT code, with a search for lower electronic states (69 atoms): 3,311 s on 32 vCPUs (AMD EPYC 9755).", "r²SCAN+rVV10 force constants by finite differences in our DFT code, 4 runs (64 to 69 atoms): 195 to 1,170 s each on 16 vCPUs (AMD EPYC).", "r²SCAN+rVV10 force constants by finite differences in our DFT code (5 atoms): 68 s on 8 vCPUs (AMD EPYC)."]}